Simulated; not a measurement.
{"formula": "SrCu2GeS4", "space_group": "P3_221", "property": "phonon spectrum", "method": {"name": "harmonic phonons by finite displacements in r²SCAN", "program": "Our DFT code for the forces and phonopy 4.13 for the interpolation, with our own scripts for the force constants and sums", "known_error": "In our tests of r²SCAN on insulators without moments, the highest optical frequency at Γ, without any longitudinal shift, was typically 1.3% from the measured one (91 crystals) and the entropy at 298 K 1.2% (62), with nine in ten within about 6 and 4%, but one soft polar mode was 30% too low."}, "notes": ["The force constants are from frozen waves at 4 distinct wavevectors, on a superlattice that is at least 12 Å across.", "The LO–TO splitting is from Born charges and ε∞ found by perturbation theory in our DFT code with r²SCAN.", "The optical frequencies at Γ are without the shift of the longitudinal modes.", "The sums over the modes are given whether or not the crystal survives to each temperature, and leave out anharmonicity and thermal expansion.", "An instability between the calculated wavevectors could be missed, as could a weak one to a uniform strain.", "The Debye temperature is that of a Debye spectrum with the same mean frequency, and can lie far from the usual one, which rests on the sound waves.", "The dispersion's lines are in the reciprocal axes of the conventional cell, and run from Γ up to the wave that doubles the primitive cell. A point with * is interpolated, which is least sure for the lowest branches, and can make a real mode imaginary. At ζ = 0 the longitudinal modes have their shift for that direction.", "The remaining notes are on the crystal's structure and ground state.", "r²SCAN puts Cu's and Ag's filled d levels too high, so such a compound's gap is typically 0.6 to 1.1 eV too narrow, and can close."], "structure": {"cell": {"a": 6.138, "c": 15.208}, "sites": [["Sr", "3a", 0.4454, 0, "2/3"], ["Cu", "6c", 0.0752, 0.4237, 0.5782], ["Ge", "3b", 0.2854, 0, "1/6"], ["S", "6c", 0.0371, 0.5277, 0.948], ["S", "6c", 0.1022, 0.7674, 0.5022]], "relaxed_in": "r²SCAN", "starting_structure": "a measured one from the Crystallography Open Database"}, "values": {"has_imaginary_modes": false, "highest_frequency_cm-1": 413, "optical_frequencies_at_gamma_cm-1": [49, 55, 55, 65, 69, 77, 77, 78, 82, 82, 86, 86, 86, 96, 97, 97, 99, 99, 104, 108, 108, 114, 114, 116, 120, 133, 135, 135, 136, 136, 151, 155, 155, 167, 167, 174, 186, 186, 189, 199, 203, 203, 208, 216, 216, 266, 266, 277, 278, 280, 280, 283, 284, 284, 302, 311, 311, 352, 352, 358, 382, 384, 384, 388, 396, 400, 400, 401, 401], "highest_longitudinal_frequency_at_gamma_cm-1": 413, "frequencies_at_zone_boundary_cm-1": {"A": [29, 29, 30, 30, 55, 55, 70, 70, 74, 74, 76, 80, 80, 81, 83, 83, 88, 96, 96, 101, 104, 104, 106, 110, 114, 114, 125, 127, 127, 131, 137, 137, 140, 151, 157, 157, 166, 171, 171, 185, 188, 188, 200, 200, 205, 214, 218, 218, 262, 274, 274, 280, 280, 280, 283, 285, 285, 307, 307, 312, 350, 356, 356, 382, 387, 387, 398, 398, 399, 399, 400, 402], "M": [61, 64, 67, 67, 70, 71, 71, 75, 76, 80, 81, 82, 83, 87, 87, 89, 93, 93, 95, 99, 101, 104, 106, 108, 116, 120, 122, 128, 131, 133, 134, 139, 141, 153, 161, 162, 163, 166, 170, 178, 181, 186, 196, 203, 207, 209, 212, 217, 264, 269, 276, 277, 285, 287, 289, 289, 290, 292, 299, 309, 356, 358, 365, 377, 381, 388, 391, 392, 395, 398, 402, 407], "L": [64, 64, 68, 68, 70, 72, 74, 74, 77, 79, 81, 81, 82, 85, 88, 88, 92, 94, 98, 98, 101, 102, 103, 116, 116, 117, 122, 128, 129, 131, 136, 140, 144, 152, 161, 162, 164, 166, 169, 179, 180, 186, 198, 201, 205, 212, 212, 216, 264, 269, 276, 276, 286, 286, 289, 289, 291, 291, 299, 309, 355, 360, 364, 376, 384, 385, 390, 392, 397, 398, 402, 407]}, "dispersion_cm-1": {"(ζ, 0, 0)": {"ζ = 0": [0, 0, 0, 49, 55, 55, 65, 69, 77, 77, 78, 82, 82, 85, 86, 88, 96, 97, 98, 99, 99, 104, 108, 110, 114, 114, 116, 121, 133, 135, 135, 136, 141, 151, 155, 156, 167, 169, 174, 186, 187, 189, 199, 203, 206, 208, 216, 224, 266, 268, 277, 278, 280, 281, 283, 284, 291, 302, 311, 311, 352, 352, 358, 382, 384, 385, 388, 396, 400, 400, 401, 413], "ζ = 1/4*": [39, 43, 59, 61, 65, 68, 70, 72, 75, 77, 79, 82, 83, 85, 88, 89, 93, 94, 96, 98, 102, 105, 107, 110, 113, 114, 116, 124, 130, 134, 135, 139, 140, 153, 157, 159, 165, 167, 170, 184, 185, 188, 197, 201, 205, 208, 217, 220, 266, 267, 275, 279, 281, 282, 285, 286, 291, 301, 306, 310, 353, 355, 362, 378, 384, 387, 389, 393, 398, 399, 403, 409], "ζ = 1/2": [61, 64, 67, 67, 70, 71, 71, 75, 76, 80, 81, 82, 83, 87, 87, 89, 93, 93, 95, 99, 101, 104, 106, 108, 116, 120, 122, 128, 131, 133, 134, 139, 141, 153, 161, 162, 163, 166, 170, 178, 181, 186, 196, 203, 207, 209, 212, 217, 264, 269, 276, 277, 285, 287, 289, 289, 290, 292, 299, 309, 356, 358, 365, 377, 381, 388, 391, 392, 395, 398, 402, 407]}, "(ζ, ζ, 0)": {"ζ = 0": [0, 0, 0, 49, 55, 55, 65, 69, 77, 77, 78, 82, 82, 85, 86, 88, 96, 97, 98, 99, 99, 104, 108, 110, 114, 114, 116, 121, 133, 135, 135, 136, 141, 151, 155, 156, 167, 169, 174, 186, 187, 189, 199, 203, 206, 208, 216, 224, 266, 268, 277, 278, 280, 281, 283, 284, 291, 302, 311, 311, 352, 352, 358, 382, 384, 385, 388, 396, 400, 400, 401, 413], "ζ = 1/3*": [66, 66, 70, 71, 71, 73, 73, 75, 77, 77, 77, 83, 83, 87, 89, 90, 90, 93, 95, 99, 99, 105, 105, 108, 122, 122, 122, 129, 129, 131, 136, 140, 140, 155, 157, 157, 166, 166, 171, 179, 183, 183, 200, 200, 209, 211, 213, 213, 269, 270, 270, 278, 280, 280, 289, 291, 291, 300, 300, 305, 359, 359, 363, 378, 378, 387, 394, 394, 396, 396, 404, 404], "ζ = 1/2": [61, 64, 67, 67, 70, 71, 71, 75, 76, 80, 81, 82, 83, 87, 87, 89, 93, 93, 95, 99, 101, 104, 106, 108, 116, 120, 122, 128, 131, 133, 134, 139, 141, 153, 161, 162, 163, 166, 170, 178, 181, 186, 196, 203, 207, 209, 212, 217, 264, 269, 276, 277, 285, 287, 289, 289, 290, 292, 299, 309, 356, 358, 365, 377, 381, 388, 391, 392, 395, 398, 402, 407]}, "(0, 0, ζ)": {"ζ = 0": [0, 0, 0, 49, 55, 55, 65, 70, 77, 77, 78, 82, 82, 85, 86, 86, 96, 97, 97, 99, 99, 104, 108, 108, 114, 114, 116, 121, 135, 135, 136, 136, 138, 155, 155, 157, 167, 167, 174, 186, 186, 189, 199, 203, 203, 216, 216, 219, 266, 266, 278, 280, 280, 283, 284, 284, 284, 305, 311, 311, 352, 352, 358, 384, 384, 388, 396, 398, 400, 400, 401, 401], "ζ = 1/4*": [15, 15, 28, 42, 43, 64, 69, 71, 75, 76, 78, 79, 82, 83, 85, 85, 88, 96, 97, 101, 104, 104, 105, 110, 114, 115, 119, 123, 131, 134, 137, 138, 139, 152, 156, 157, 166, 169, 174, 185, 187, 189, 199, 201, 204, 215, 217, 219, 263, 270, 277, 280, 280, 281, 283, 285, 285, 306, 309, 312, 351, 353, 357, 383, 385, 387, 397, 398, 399, 400, 400, 402], "ζ = 1/2": [29, 29, 30, 30, 55, 55, 70, 70, 74, 74, 76, 80, 80, 81, 83, 83, 88, 96, 96, 101, 104, 104, 106, 110, 114, 114, 125, 127, 127, 131, 137, 137, 140, 151, 157, 157, 166, 171, 171, 185, 188, 188, 200, 200, 205, 214, 218, 218, 262, 274, 274, 280, 280, 280, 283, 285, 285, 307, 307, 312, 350, 356, 356, 382, 387, 387, 398, 398, 399, 399, 400, 402]}}, "density_of_states": {"bin_width_cm-1": 25, "percent_of_modes": [0, 1, 9, 17, 10, 8, 8, 6, 7, 0, 4, 10, 3, 0, 4, 9, 3]}, "mean_frequency_cm-1": 194, "mean_frequency_by_element_cm-1": {"Sr": 99, "Cu": 115, "Ge": 209, "S": 253}, "debye_temperature_of_the_mean_frequency_K": 371, "widest_gap_cm-1": 38, "branch_groups": [{"branches": 33, "range_cm-1": [0, 144], "kinetic_energy_percent": {"Cu": 44, "Sr": 25, "S": 20, "Ge": 11}}, {"branches": 9, "range_cm-1": [151, 189], "kinetic_energy_percent": {"S": 53, "Cu": 23, "Ge": 19}}, {"branches": 6, "range_cm-1": [196, 224], "kinetic_energy_percent": {"S": 77, "Ge": 15}}, {"branches": 12, "range_cm-1": [262, 312], "kinetic_energy_percent": {"S": 88}}, {"branches": 3, "range_cm-1": [350, 365], "kinetic_energy_percent": {"S": 99}}, {"branches": 9, "range_cm-1": [374, 413], "kinetic_energy_percent": {"S": 73, "Ge": 27}}], "zero_point_energy_meV_per_atom": 36.0, "vibrational_free_energy_meV_per_atom": {"50 K": 35, "100 K": 32, "200 K": 13, "298 K": -15, "600 K": -145, "1000 K": -375}, "vibrational_entropy_J_per_K_mol_atoms": {"50 K": 3.7, "100 K": 11.2, "200 K": 23.5, "298 K": 32.2, "600 K": 48.8, "1000 K": 61.4}, "isochoric_heat_capacity_J_per_K_mol_atoms": {"50 K": 7.3, "100 K": 14.4, "200 K": 20.7, "298 K": 22.8, "600 K": 24.4, "1000 K": 24.7}, "isochoric_specific_heat_at_298_K_J_per_g_K": 0.439, "mean_on_site_force_constant_N_per_m": {"Sr": 57, "Cu": 61, "Ge": 250, "S": 140}, "rms_displacement_along_one_axis_at_298_K_Å": {"Sr": 0.109, "Cu": 0.121, "Ge": 0.084, "S": 0.097}, "rms_displacement_along_one_axis_at_0_K_Å": {"Sr": 0.046, "Cu": 0.053, "Ge": 0.04, "S": 0.052}, "rms_displacement_by_axis_at_298_K_Å": {"Sr": {"c": 0.104, "perpendicular to c": 0.111}, "Cu": {"c": 0.125, "perpendicular to c": 0.118}, "Ge": {"c": 0.084, "perpendicular to c": 0.085}, "S": {"c": 0.096, "perpendicular to c": 0.097}}}, "ground_state": {"method": "r²SCAN", "program": "our DFT code", "energy_above_hull_meV_per_atom": 0, "magnetic_order": "none"}, "notes_on_the_results": {"notes": ["The zone's boundary is listed only where a wave doubles the cell. The softest mode there has 32% of its kinetic energy on Cu, 29% on S, 22% on Sr and 17% on Ge, and moves the atoms mostly perpendicular to c.", "The remaining notes are on the crystal's structure and ground state.", "The crystal's relaxation began in space group P3_2 with 24 atoms in the primitive cell, and ended within 0.03 Å of the higher symmetry of space group P3_221.", "An estimate puts this formula's other structure higher. It rests on a stored DFT result in ABINIT's r²SCAN, shifted by a fit to the scale of our DFT code's r²SCAN. Only the shift depends on a structure that a learned potential relaxed."]}, "run_times": {"this_property": ["Our DFT code, r²SCAN single point (24 atoms, 72 k-points): 66 s on 4 vCPUs (AMD EPYC).", "Our DFT code, r²SCAN single point, 111 runs: from 25 s (24 atoms, 72 k-points) to 2.9 min (48 atoms, 36 k-points) on 16 vCPUs, summing to 2.2 h.", "Our DFT code, r²SCAN DFPT permittivity and Born charges with their ground state (24 atoms, 36 k-points, further k-points of its own for the field's response): 90 s on 16 vCPUs (AMD EPYC).", "phonopy, phonon spectrum and thermal properties from given force constants (24 atoms): 10 s on 4 vCPUs (Intel Xeon).", "phonopy, phonon density of states from given force constants (24 atoms): 4 s on 4 vCPUs (Intel Xeon).", "phonopy, phonon dispersion from given force constants (24 atoms): 2 s on 4 vCPUs (Intel Xeon).", "Together these used 36 vCPU-hours."]}}